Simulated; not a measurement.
{"formula": "LiZnPO4·H2O", "space_group": "Pca2_1", "property": "band gap", "method": {"name": "HSE06, without phonons or spin–orbit coupling, but for the values that name the coupling", "program": "dft"}, "notes": ["Coordinates of k are in the reciprocal axes of the conventional cell."], "values": {"band_gap_eV": 6.42, "gap_type": "indirect", "valence_top_at": "zone-boundary point k = (0, 0.5, 0)", "conduction_bottom_at": "Γ", "least_direct_gap_eV": 6.49, "least_direct_gap_at": "Γ", "band_gap_with_spin_orbit_eV": 6.42}, "structure": {"cell": {"a": 16.541, "b": 5.005, "c": 9.951}, "sites": [["Li", "4a", 0.0019, 0.0249, 0], ["Li", "4a", 0.2493, 0.593, 0.2751], ["Zn", "4a", 0.0551, 0.6156, 0.7548], ["Zn", "4a", 0.1925, 0.9625, 0.5222], ["H", "4a", 0.0606, 0.8306, 0.2178], ["H", "4a", 0.1243, 0.8993, 0.1108], ["H", "4a", 0.1257, 0.4292, 0.1754], ["H", "4a", 0.1881, 0.3536, 0.0662], ["P", "4a", 0.093, 0.487, 0.4496], ["P", "4a", 0.1567, 0.0914, 0.8258], ["O", "4a", 0.0469, 0.5254, 0.3163], ["O", "4a", 0.046, 0.6388, 0.5596], ["O", "4a", 0.072, 0.9648, 0.8418], ["O", "4a", 0.0735, 0.9607, 0.1482], ["O", "4a", 0.0986, 0.1875, 0.4833], ["O", "4a", 0.1495, 0.388, 0.7874], ["O", "4a", 0.1766, 0.4856, 0.1359], ["O", "4a", 0.1778, 0.6122, 0.4345], ["O", "4a", 0.2042, 0.9348, 0.7177], ["O", "4a", 0.2024, 0.0724, 0.9602]], "relaxed_in": "r²SCAN", "starting_structure": "a measured one from the Crystallography Open Database"}, "ground_state": {"method": "r²SCAN", "program": "dft", "energy_above_hull_meV_per_atom": 5, "band_gap_eV": 5.08, "magnetic_order": "none"}, "notes_on_the_results": {"notes": ["Spin–orbit coupling doesn't change the gap in r²SCAN on this structure, and so is taken not to change HSE06's."], "on_the_method": {"known_error": "In our tests on 19 crystals other than halides to which it gave over 6 eV, HSE06 missed the measured gap, mostly an edge of absorption, by 0.65 eV on average, and was usually too narrow."}}, "run_times": {"this_property": ["HSE06 single point with band energies (80 atoms, 6 k-points, bands at 6 k-points): 59 s on 32 vCPUs (Intel Xeon).", "r²SCAN+SOC single point with band energies (80 atoms, 12 k-points, with a search for the band edges over many further k-points): 10 min on 16 vCPUs (Intel Xeon).", "Together these used 3.3 vCPU-hours.", "Of these, the runs added for a study of the band edges with spin–orbit coupling (methods run: r²SCAN+SOC) used 2.8 vCPU-hours.", "A calculation may also rest on runs that weren't added for it."]}}